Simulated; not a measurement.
{"formula": "CsLi2Br3", "space_group": "Immm", "property": "electric field gradients and quadrupole couplings", "method": {"name": "r²SCAN+rVV10", "program": "dft", "known_error": "In our tests on 74 crystals, 83 quadrupole couplings of various elements lay typically 10% from the measured ones, and within 25% four times in five, though small ones can be far off."}, "notes": ["The gradients are for atoms at rest. Vzz is the tensor's principal value of largest size. A coupling is the size of eQVzz/h, for the isotope's tabulated quadrupole moment Q (Stone, IAEA, INDC(NDS)-0833, 2021). A site's number counts its element's sites in the structure's order.", "The remaining notes are on the crystal's structure and ground state.", "The gap of a halide in r²SCAN+rVV10 is typically 25 to 35% too narrow, by our tests."], "values": {"sites": {"Cs": {"Vzz_1e21_V_per_m2": 3.93, "asymmetry": 0.01, "isotope": "133Cs", "quadrupole_coupling_size_MHz": 0.326, "highest_NQR_line_MHz": 0.07}, "Li": {"Vzz_1e21_V_per_m2": -0.034, "asymmetry": 0.72, "isotope": "7Li", "quadrupole_coupling_size_MHz": 0.033, "highest_NQR_line_MHz": 0.018}, "Br1": {"Vzz_1e21_V_per_m2": 7.93, "asymmetry": 0.15, "Vzz_axis": "along c (towards a neighbouring Li)", "isotope": "79Br", "quadrupole_coupling_size_MHz": 59.2, "highest_NQR_line_MHz": 29.7}, "Br2": {"Vzz_1e21_V_per_m2": 3.42, "asymmetry": 0.29, "Vzz_axis": "along a", "isotope": "79Br", "quadrupole_coupling_size_MHz": 25.5, "highest_NQR_line_MHz": 13.0}}}, "structure": {"cell": {"a": 4.655, "b": 5.577, "c": 13.09}, "sites": [["Cs", "2a", 0, 0, 0], ["Li", "4i", 0, 0, 0.3076], ["Br", "2c", 0.5, 0.5, 0], ["Br", "4j", 0.5, 0, 0.221]], "relaxed_in": "r²SCAN+rVV10", "starting_structure": "a calculated one from the Materials Project"}, "ground_state": {"method": "r²SCAN+rVV10", "program": "dft", "energy_above_hull_meV_per_atom": 4, "magnetic_order": "none"}, "notes_on_the_results": {"notes": ["By Löwdin's projections, Br1's p orbital along the axis of Vzz holds 1.87 electrons, and the two across it 1.85 each on average; Br2's p orbital along the axis of Vzz holds 1.87 electrons, and the two across it 1.89 each on average. These counts move charge from anions to cations, so they compare only between sites with like neighbours, and to about 0.03 electron. In our tests an imbalance of under 0.2 electron followed the gradient poorly."]}, "run_times": {"this_property": ["r²SCAN+rVV10 single point with electric field gradients (6 atoms, 240 k-points): 16 s on 4 vCPUs (Intel Xeon).", "r²SCAN+rVV10 single point (6 atoms, 240 k-points): 19 s on 4 vCPUs (Intel Xeon).", "Together these used 2.3 vCPU-minutes."]}}